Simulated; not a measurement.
{"formula": "MoSe2", "space_group": "P6_3/mmc", "property": "a dopant's or impurity's charge states, levels and formation energy", "of": {"defect": "O on Se's site"}, "series": ["Guests on Se's site in MoSe2 (P6_3/mmc)", "O on Se's site in different crystals"], "results": {"r²SCAN+rVV10": {"method": {"name": "r²SCAN+rVV10 supercell at one k-point, searched from several starting structures in PBEsol, corrected for its size, and set against HSE06's band edges, with the energies of the states that are stable or nearly so from a larger supercell of 114 atoms at four k-points", "program": "VASP 6.6.1 for the supercells and the alignment of the band edges, and our DFT code for the host's permittivities, gap in HSE06 and competing phases, with our own scripts for the search, the relaxations and the size correction", "known_error": "As it's run here, against 16 measured levels of s and p elements on a site (12 in Si or Ge), this method was 0.09 eV off on average, or 7% of the gap (34% at worst), where guessing mid-gap is 31% off. That passed our mark. It gave no value for 2 more. The tests of the method as it's run here weren't blind: the calculation, and our rules for which values count, were refined after results on those cases had been seen, though nothing was fitted to them. Formation energies were checked only for 8 interstitial 3d metals in Si, and were 0.43 eV (16%) from measured ones on average, and mostly too low.", "formation_energies": "They are VASP's, all raised by 0.10 eV, which is our DFT code's difference from it on single points at a charge of 0, each with its own elements. That is because VASP's PAW files here are lighter."}, "values": {"host_band_gap_in_HSE06_eV": 1.39, "stable_charges": [0], "transition_levels": [], "formation_energy_with_fermi_level_at_valence_band_top_eV": {"0": 0.72}, "formation_energy_with_fermi_level_in_mid_gap_eV": 0.72, "growth_for_these_energies": {"favours_the_defect": "most", "chemical_potentials_from_elements_at_0_K_eV": {"O": -3.24, "Se": -1.13}, "in_equilibrium_with": ["solid MoO₂ from the Materials Project"]}}, "bader_charges": {"method": "Bader's partition of r²SCAN+rVV10's density in our DFT code, on VASP's structures and spins, in units of e. They are usually much smaller than formal charges.", "by_the_cell's_charge": {"0": {"guest": -1.08, "atom_that_it_replaces": -0.53, "nearest_neighbours": [{"element": "Mo", "count": 3, "mean_charge": 1.24, "in_the_perfect_crystal": 1.07}]}}}, "second_code": {"method": "Our DFT code repeated the stable states in r²SCAN+rVV10 as single points on VASP's structures and spins, with its own PAW files and its own energies of the elements. It then searched each for a lower electronic state, with the spin free and the atoms held. The structures, the band edges, any change in a larger supercell and any hydrogen-like estimate are taken from the first calculation, so those aren't checked.", "formation_energy_from_the_elements_in_mid_gap": {"VASP_eV": -1.49, "dft_eV": -1.39, "difference_as_percent": 6.3}, "search_by_charge": {"0": "It found no state more than 0.05 eV lower."}}}, "HSE06": {"method": {"name": "HSE06 supercell at one k-point, with the atoms relaxed from where r²SCAN+rVV10 left them after a search in PBEsol, and corrected for its size, with r²SCAN+rVV10's changes of energy in a larger supercell of 114 atoms at four k-points", "program": "Our DFT code, after the semilocal runs in VASP 6.6.1, with our own scripts for the search, the relaxations and the size correction", "known_error": "As it's run here, against 18 measured levels of s and p elements on a site (13 in Si or Ge), this method was 0.08 eV off on average, or 9% of the gap (36% at worst), and mostly too high, where guessing mid-gap is 32% off. That passed our mark. The tests of the method as it's run here weren't blind: the calculation, and our rules for which values count, were refined after results on those cases had been seen, though nothing was fitted to them."}, "values": {"host_band_gap_eV": 1.41, "stable_charges": [0], "transition_levels": []}}, "DD-RSH-CAM": {"method": {"name": "DD-RSH-CAM supercell at one k-point, with the atoms relaxed from where r²SCAN+rVV10 left them after a search in PBEsol, and corrected for its size, with r²SCAN+rVV10's changes of energy in a larger supercell of 114 atoms at four k-points", "program": "Our DFT code, after the semilocal runs in VASP 6.6.1, with our own scripts for the search, the relaxations and the size correction", "known_error": "As it's run here, against 16 measured levels of s and p elements on a site (13 in Si or Ge), this method was 0.10 eV off on average, or 10% of the gap (42% at worst), and mostly too high, where guessing mid-gap is 31% off. That passed our mark. It gave no value for 2 more. The tests of the method as it's run here weren't blind: the calculation, and our rules for which values count, were refined after results on those cases had been seen, though nothing was fitted to them."}, "values": {"host_band_gap_eV": 1.38, "stable_charges": [0], "transition_levels": []}}}, "agreement": "The functionals r²SCAN+rVV10, HSE06 and DD-RSH-CAM agree that this defect stays neutral, with no donor or acceptor level. These results aren't independent: the hybrids start from r²SCAN+rVV10's structures and spins, or from each other's, and try no other charge, and r²SCAN+rVV10 takes HSE06's band edges.", "formation_energy_from_the_elements_in_mid_gap": {"about": "The guest comes from its element at 0 K, and any atom that it replaces returns to its own, so no compound limits their chemical potentials. The Fermi level is in the middle of HSE06's gap, and each method has its own lowest charge there. The elements have r²SCAN's structures and magnetic orders in each method, but for weak moments and moves worth under 0.05 eV, and any change that r²SCAN found in a larger supercell is added in each. Unless it's noted otherwise, the r²SCAN and rev-vdW-DF2 values are VASP's, shifted by our DFT code's difference from it on single points in r²SCAN. The HSE06 value comes from the same code and supercells as its levels, with no dispersion forces. The rev-vdW-DF2 value comes from single points in VASP on r²SCAN's structures and spins, at each charge within 0.5 eV of the lowest in r²SCAN. HSE06's and rev-vdW-DF2's formation energies haven't been checked against measurements.", "r²SCAN+rVV10": {"program": "VASP, shifted towards our DFT code", "charge": 0, "energy_eV": -1.39}, "HSE06": {"program": "our DFT code", "charge": 0, "energy_eV": -1.02, "by_charge_with_fermi_level_at_valence_band_top_eV": {"0": -1.02}}, "rev-vdW-DF2": {"program": "VASP, shifted towards our DFT code", "charge": 0, "energy_eV": -1.44}, "agreement": {"on_the_sign": "they agree", "spread_eV": 0.42, "spread_as_percent_of_the_mean_size": 33}}, "explaining_quantities": {"about": "These are for the first supercell, and the charges that came out stable, except those whose energy is only an estimate. Each functional relaxes from the last one's structure, and stops once it's predicted to gain under 8 meV more (16 in r²SCAN, after its first step), so distances may be a few hundredths of an Å off its own minimum, or still the last one's. One k-point can split bonds that should be equal, by as much as 6% for a soft centre in a narrow gap, and so a splitting of that size doesn't show a real distortion. A guest's move off its site may be false too. Orbitals are Kohn–Sham ones at the supercell's one k-point, which misses the band edges, and count from that functional's own valence-band top with no correction for the cell's charge, so they aren't transition levels. The nearest atoms needn't all be bonded.", "host_band_edges_on_r²SCAN+rVV10's_structure_with_the_mean_potentials_aligned": {"r²SCAN+rVV10": {"valence_band_top_eV": 0.0, "conduction_band_bottom_eV": 0.98}, "HSE06": {"valence_band_top_eV": -0.24, "conduction_band_bottom_eV": 1.15}}, "host_static_permittivity_in_r²SCAN_principal_values": [6.8, 16.4, 16.4], "r²SCAN+rVV10": {"moments_and_shares": "within VASP's atomic spheres", "nearest_atoms_of_the_replaced_atom_Å": {"Mo": [2.52, 2.53, 2.53]}, "by_charge": {"0": {"no_atom_moved_in_this_functional": true, "nearest_atoms_Å": {"Mo": [2.07, 2.07, 2.07]}, "guest_off_its_site_Å": 0.64, "largest_move_of_a_host_atom_Å": 0.15, "the_cell's_moment_μB": 0, "highest_filled_orbital": {"eV": -0.19, "percent_on_the_guest": 2}, "lowest_empty_orbital": {"eV": 1.22, "percent_on_the_guest": 0}}}}, "HSE06": {"moments_and_shares": "Hirshfeld's and Voronoi's, in our DFT code", "nearest_atoms_of_the_replaced_atom_Å": {"Mo": [2.51, 2.51, 2.52]}, "by_charge": {"0": {"no_atom_moved_in_this_functional": true, "nearest_atoms_Å": {"Mo": [2.06, 2.06, 2.06]}, "guest_off_its_site_Å": 0.64, "largest_move_of_a_host_atom_Å": 0.15, "the_cell's_moment_μB": 0, "highest_filled_orbital": {"eV": -0.22, "percent_on_the_guest": 2}, "lowest_empty_orbital": {"eV": 1.62, "percent_on_the_guest": 1}}}}, "DD-RSH-CAM": {"moments_and_shares": "Hirshfeld's and Voronoi's, in our DFT code", "nearest_atoms_of_the_replaced_atom_Å": {"Mo": [2.51, 2.52, 2.52]}, "by_charge": {"0": {"no_atom_moved_in_this_functional": true, "nearest_atoms_Å": {"Mo": [2.06, 2.06, 2.06]}, "guest_off_its_site_Å": 0.64, "largest_move_of_a_host_atom_Å": 0.15, "the_cell's_moment_μB": 0, "highest_filled_orbital": {"eV": -0.21, "percent_on_the_guest": 2}, "lowest_empty_orbital": {"eV": 1.61, "percent_on_the_guest": 1}}}}}, "structure": {"host": {"relaxed_in": "r²SCAN+rVV10", "relaxed_by": "our DFT code", "cell": {"a": 3.305, "c": 13.093}, "sites": [["Mo", "2c", "1/3", "2/3", 0.25], ["Se", "4f", "1/3", "2/3", 0.6234]], "starting_structure": "a calculated one from the Materials Project"}, "defect_in_r²SCAN+rVV10": {"supercell_vectors_Å": [[9.916, 0.0, 0.0], [4.958, 8.588, 0.0], [0.0, 0.0, 13.093]], "the_16_nearest_atoms_from_the_guest_by_charge_Å": {"0": [["Mo", 1.56, -0.89, 1.03], ["Mo", -1.56, -0.89, 1.03], ["Mo", 0.01, 1.79, 1.03], ["Se", 0.0, 0.0, 2.83], ["Se", 1.63, -2.8, -0.66], ["Se", -1.61, 2.82, -0.66], ["Se", -1.63, -2.81, -0.66], ["Se", -3.25, 0.0, -0.66], ["Se", 1.62, 2.82, -0.66], ["Se", 3.25, 0.0, -0.66], ["Mo", 0.01, -3.8, 0.99], ["Mo", -3.29, 1.92, 0.99], ["Mo", 3.3, 1.91, 0.99], ["Se", 1.67, -2.84, 2.64], ["Se", 1.63, 2.86, 2.64], ["Se", -1.66, -2.85, 2.63]]}}}, "notes": {"on all the methods": ["Charges from +2 to −2 were calculated, in a supercell of 54 atoms whose images lie 9.9 Å apart. There, at one mean-value k-point, away from Γ, VASP relaxed 19 defect structures with PBEsol, and then, with r²SCAN+rVV10, the best at each charge that the defect held. A relaxation stops, often at its first step in the second functional, once it is predicted to gain under 4 meV more in the first or 8 meV in the second (16 after its first step), and that gain is counted. One that runs out of steps may have up to 50 meV left. The size correction (after Kumagai and Oba) uses a static permittivity of 6.8 to 16.4 by axis. That correction takes the crystal as uniform, and served for the search's comparisons of sites, structures and spins in PBEsol and r²SCAN+rVV10, and for relaxation energies. For the formation energies and levels it was then replaced, in each functional and supercell, by a like correction for a Gaussian charge in a stack of dielectric slabs, one for each layer, with 0.6 Å of vacuum between them and the same overall permittivities. That includes a dipole across the nearest gap between layers, whose size was matched to the far atoms' potentials. None of the tests against measurements used the slabs. Of the structures in PBEsol, 4 began from random distortions, at a charge of 0. Where PBEsol left other forms near the best there, the lowest few were relaxed in r²SCAN+rVV10 too. That stage found no clearly lower state that is counted.", "Each layer's mean position in its plane was held, since in a supercell one defect can make whole layers slide, as it couldn't in a large crystal.", "An electron that might trap itself beside it wasn't sought.", "Only the nearest neighbours are listed, so longer bonds may be left out.", "Every value leaves out spin–orbit coupling, which in r²SCAN+rVV10 hardly changes the host's gap.", "The host was relaxed with its symmetry kept. On a coarser k-mesh that both codes took, VASP's gap with the supercell's PAW files differs from our DFT code's in HSE06 by −0.001 eV (−0.1%), and in DD-RSH-CAM by +0.014 eV (+1.0%).", "DD-RSH-CAM's share of exact exchange comes from the electronic permittivity in r²SCAN, and wasn't made self-consistent. Fitted to the screening in the random-phase approximation on r²SCAN's bands, its inverse range is 1.35 Å⁻¹.", "The search can still miss a lower structure. In 91 settled defects of a random sample, twelve further random starting structures at each charge that they held lowered the least energy at some Fermi level by over 0.1 eV in 11, in r²SCAN's first supercell. The median of those falls was 0.4 eV (17% of the gap), and the largest 1.9 eV. Counting unstable charges too, 27 of 424 states fell by over 0.1 eV. This record's values include no such further random structures.", "To scale any error here, 0.1 eV is 7.2% of this crystal's gap in HSE06. The tests and other runs of ours that the methods' notes cite mostly used earlier builds of the programs."], "on r²SCAN+rVV10": ["Aligned by the mean electrostatic potential, HSE06's valence-band top lies 0.24 eV below r²SCAN+rVV10's, and its conduction-band bottom 0.18 eV above r²SCAN+rVV10's, whose gap is 0.98 eV with the supercell's settings. Unless it is said below, a deep level stays put while those edges move, so its depth changes by that edge's shift.", "With r²SCAN+rVV10, VASP also relaxed the states that are stable or nearly so in a larger supercell, of 114 atoms whose images lie 14.4 Å apart, and corrected them likewise. That changed their energies by −0.05 eV at 0. In that cell they and the perfect crystal were last relaxed with four k-points in place of one, which by itself changed their energies by up to 0.01 eV. The results include those changes, while the structures are the first cell's. Any other charge takes the change of the nearest one that was repeated. Counting from the valence-band top, the first cell alone gave no level in the gap.", "The defect is neutral at every Fermi level, with no level in the gap.", "At a charge of 0, it has 3 Mo at 2.07 Å, where Se had 3 Mo at 2.53 Å, and lies 0.6 Å off the site.", "O₂ is taken as no richer than at 1000 K and 1 bar, and all else is at 0 K.", "The chemical potentials rest on energies at 0 K in r²SCAN+rVV10, by our DFT code, of the elements, the host and any competing phases, each relaxed within its symmetry and searched for lower magnetic states in small cells. Those phases were picked from lists of known and predicted crystals by earlier calculations and learned potentials' estimates, so one may have been missed. Unmeasured cells that seem to be only the host with a little of the guest weren't counted.", "The formation energy depends only on the difference between the two chemical potentials, and other pairs may give the same."], "on HSE06": ["Our DFT code then relaxed the perfect cell and one of the defect's structures in HSE06, on the same lattice but without dispersion forces. The perfect cell's atoms moved by up to 0.02 Å, which gained 0.16 eV, and the defect's structures were given the same moves beforehand. The valence-band top and the gap of 1.41 eV are HSE06's by our DFT code for the crystal's own cell, whose atoms were relaxed likewise, but on a k-mesh and with its symmetry kept. That widened the gap by 0.02 eV.", "At each structure's end our DFT code searched for a lower electronic state, with the net spin free. The atoms were held in that search, so it can miss a state that is lower only once they have moved. For the states that count it found none more than 0.03 eV lower.", "With r²SCAN+rVV10, VASP also relaxed the states that are stable or nearly so in a larger supercell, of 114 atoms whose images lie 14.4 Å apart, and corrected them likewise. That changed their energies by −0.05 eV at 0. In that cell they and the perfect crystal were last relaxed with four k-points in place of one, which by itself changed their energies by up to 0.01 eV. HSE06 wasn't run in that cell, and its energies at those charges are given the same changes. Any other charge takes the change of the nearest one that was repeated.", "The defect is neutral at every Fermi level, with no level found in the gap. No positive state was found to be stable in the gap. No negative state was found to be stable in the gap.", "Counting from the valence-band top, the study from r²SCAN+rVV10's energies, in HSE06's gap of 1.39 eV on r²SCAN's structure, has no level in the gap.", "At a charge of 0, it has 3 Mo at 2.06 Å, where Se had 3 Mo at 2.51 Å, and lies 0.6 Å off the site.", "The defect's own relaxation in HSE06 gained 0.00 eV at 0."], "on DD-RSH-CAM": ["Our DFT code then relaxed the perfect cell and one of the defect's structures in DD-RSH-CAM, on the same lattice but without dispersion forces. The perfect cell's atoms moved by up to 0.02 Å, which gained 0.14 eV, and the defect's structures were given the same moves beforehand. The valence-band top and the gap of 1.38 eV are DD-RSH-CAM's by our DFT code for the crystal's own cell, whose atoms were relaxed likewise, but on a k-mesh and with its symmetry kept. That widened the gap by 0.02 eV. DD-RSH-CAM's share of exact exchange falls from 100% at short range to 8% at long range, which is the inverse of the crystal's electronic permittivity, and is half way between at 0.4 Å. Where a band edge is made of d levels whose shell isn't full, DD-RSH-CAM's gap can be far too wide: by 1 to 3 eV in the monoxides from MnO to NiO (Liu et al., 2020, J. Phys.: Condens. Matter 32, 015502). In our tests it is 0.7 eV too wide in TiO₂, whose shell is empty, and in LiCoO₂, whose cobalt has no moment, it is 6.5 eV where HSE06 gives 4.2.", "At each structure's end our DFT code searched for a lower electronic state, with the net spin free. The atoms were held in that search, so it can miss a state that is lower only once they have moved. For the states that count it found none more than 0.03 eV lower.", "With r²SCAN+rVV10, VASP also relaxed the states that are stable or nearly so in a larger supercell, of 114 atoms whose images lie 14.4 Å apart, and corrected them likewise. That changed their energies by −0.05 eV at 0. In that cell they and the perfect crystal were last relaxed with four k-points in place of one, which by itself changed their energies by up to 0.01 eV. DD-RSH-CAM wasn't run in that cell, and its energies at those charges are given the same changes. Any other charge takes the change of the nearest one that was repeated.", "The defect is neutral at every Fermi level, with no level found in the gap. No positive state was found to be stable in the gap. No negative state was found to be stable in the gap.", "Counting from the valence-band top, the study from r²SCAN+rVV10's energies, in HSE06's gap of 1.4 eV, has no level in the gap.", "At a charge of 0, it has 3 Mo at 2.06 Å, where Se had 3 Mo at 2.51 Å, and lies 0.6 Å off the site.", "The defect's own relaxation in DD-RSH-CAM gained 0.00 eV at 0."]}, "run_times": ["HSE06 single point, with a search for lower states, in our DFT code (54 atoms): 1,035 s on 8 vCPUs (Intel Xeon).", "HSE06 relaxation, with a search for lower states, in our DFT code, 2 runs (54 atoms): 713 to 1,035 s each on 8 vCPUs (AMD EPYC).", "HSE06 band edges of the host in our DFT code, 2 runs (6 atoms): 13 to 35 s each on 16 vCPUs (AMD EPYC, Intel Xeon).", "HSE06 relaxation of the host's own cell in our DFT code (6 atoms): 10 s on 8 vCPUs (AMD EPYC).", "DD-RSH-CAM single point, with a search for lower states, in our DFT code (54 atoms): 1,209 s on 8 vCPUs (AMD EPYC).", "DD-RSH-CAM relaxation, with a search for lower states, in our DFT code, 2 runs (54 atoms): 926 to 1,298 s each on 8 vCPUs (AMD EPYC, Intel Xeon).", "DD-RSH-CAM band edges of the host in our DFT code, 2 runs (6 atoms): 21 to 41 s each on 16 vCPUs (AMD EPYC, Intel Xeon).", "DD-RSH-CAM relaxation of the host's own cell in our DFT code (6 atoms): 13 s on 8 vCPUs (AMD EPYC).", "HSE06 single point of a reference in our DFT code, 2 runs (2 to 3 atoms): 10 to 26 s each on 8 vCPUs (AMD EPYC).", "r²SCAN+rVV10 single point, with a search for lower states, in our DFT code, 2 runs (54 atoms): 214 to 219 s each on 8 vCPUs (Intel Xeon).", "r²SCAN+rVV10 single point of a reference in our DFT code, 2 runs (2 to 3 atoms): 4 to 19 s each on 8 vCPUs (AMD EPYC)."]}